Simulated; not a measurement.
{"formula": "Sr4MoO6", "space_group": "C2/c", "property": "phonon spectrum", "method": {"name": "harmonic phonons by finite displacements in r²SCAN+U", "program": "The DFT code for the forces and phonopy 4.13 for the interpolation, with our own scripts for the force constants and sums", "known_error": "In our tests of r²SCAN on magnetic insulators, mostly with a U, the highest optical frequency at Γ, without any longitudinal shift, was typically 1% from the measured one and at worst 35% (17 crystals), and the entropy, which lacks the spins' part, up to 22% too low (4)."}, "notes": ["The force constants are from frozen waves at 6 distinct wavevectors, on a superlattice that is at least 13 Å across.", "The LO–TO splitting is from Born charges and ε∞ found by perturbation theory with PBEsol+U, on the crystal as relaxed in PBEsol+U, with a U of 4.38 eV on Mo, so the longitudinal modes and the highest frequency are less sure than the rest.", "The sums over the modes are given whether or not the crystal survives to each temperature, and leave out anharmonicity, thermal expansion and the spins' part.", "An instability between the calculated wavevectors could be missed, as could a weak one to a uniform strain.", "The Debye temperature is that of a Debye spectrum with the same mean frequency, and can lie far from the usual one, which rests on the sound waves.", "The dispersion's lines are in the reciprocal axes of the conventional cell, and run from Γ up to the wave that doubles the primitive cell. A point with * is interpolated, which is least sure for the lowest branches, and can make a real mode imaginary. At ζ = 0 the longitudinal modes have their shift for that direction.", "Wavevectors q are in the reciprocal axes of the conventional cell.", "The remaining notes are on the crystal's structure and ground state.", "The gap in r²SCAN+U may be too narrow, but a U on Mo or W can also open a gap in a crystal that is really a metal.", "r²SCAN+U can choose the wrong magnetic order, or give one to a crystal that really has none.", "With a U, an order of the d orbitals can distort a crystal far more than it really does."], "caution": "Some of these results are doubtful; see the notes after them.", "values": {"has_imaginary_modes": false, "highest_frequency_cm-1": 610, "optical_frequencies_at_gamma_cm-1": [77, 78, 98, 100, 108, 112, 112, 114, 114, 115, 124, 132, 139, 145, 149, 152, 159, 164, 170, 172, 172, 177, 182, 182, 185, 203, 209, 215, 226, 246, 248, 261, 266, 275, 277, 294, 295, 304, 318, 333, 339, 350, 358, 358, 362, 379, 387, 388, 392, 402, 402, 414, 425, 433, 452, 456, 479, 488, 489, 489, 501, 598, 609], "frequencies_at_zone_boundary_cm-1": {"q = (1/2, 1/2, 0)": [55, 60, 72, 74, 101, 104, 110, 111, 114, 116, 118, 118, 121, 122, 129, 131, 136, 137, 143, 145, 155, 159, 168, 171, 178, 178, 186, 187, 203, 204, 237, 238, 254, 262, 262, 264, 272, 274, 300, 304, 312, 313, 343, 345, 349, 359, 366, 367, 376, 379, 386, 388, 408, 408, 433, 441, 454, 457, 458, 462, 482, 485, 555, 564, 605, 605], "q = (0, 0, 1/2)": [58, 58, 71, 71, 101, 101, 108, 108, 116, 116, 119, 119, 121, 121, 130, 130, 136, 136, 147, 147, 162, 162, 168, 168, 180, 180, 184, 184, 198, 198, 229, 229, 250, 250, 268, 268, 275, 275, 296, 296, 317, 317, 345, 345, 350, 350, 373, 373, 376, 376, 383, 383, 416, 416, 435, 435, 450, 450, 473, 473, 485, 485, 542, 542, 605, 605], "q = (1, 0, 0)": [70, 72, 89, 90, 96, 97, 100, 103, 104, 108, 115, 122, 126, 130, 130, 134, 136, 140, 143, 151, 160, 164, 170, 170, 175, 184, 184, 185, 189, 208, 221, 236, 243, 249, 252, 264, 274, 291, 296, 311, 318, 327, 331, 343, 351, 357, 364, 365, 374, 380, 386, 388, 413, 417, 419, 422, 444, 450, 459, 482, 488, 499, 552, 572, 602, 608], "q = (1/2, 1/2, 1/2)": [71, 75, 88, 91, 92, 95, 96, 102, 106, 111, 116, 119, 120, 132, 134, 137, 140, 140, 143, 154, 159, 165, 166, 177, 178, 180, 185, 190, 191, 210, 214, 232, 243, 245, 259, 262, 266, 290, 297, 309, 318, 332, 334, 340, 344, 359, 361, 373, 377, 377, 382, 389, 413, 414, 425, 436, 441, 453, 466, 479, 485, 501, 539, 566, 601, 609], "q = (1, 0, 1/2)": [88, 88, 93, 93, 99, 99, 106, 106, 110, 110, 122, 122, 128, 128, 132, 132, 135, 135, 148, 148, 154, 154, 161, 161, 179, 179, 184, 184, 193, 193, 232, 232, 253, 253, 258, 258, 282, 282, 311, 311, 322, 322, 335, 335, 343, 343, 370, 370, 373, 373, 381, 381, 406, 406, 421, 421, 437, 437, 504, 504, 520, 520, 535, 535, 605, 605]}, "dispersion_cm-1": {"(ζ, 0, 0)": {"ζ = 0": [0, 0, 0, 77, 78, 98, 102, 108, 112, 112, 114, 114, 115, 124, 134, 139, 145, 149, 152, 159, 164, 172, 172, 175, 177, 182, 182, 193, 203, 215, 215, 226, 246, 248, 266, 275, 277, 288, 294, 304, 304, 318, 333, 339, 352, 358, 362, 379, 383, 388, 392, 395, 402, 406, 425, 433, 452, 456, 475, 479, 488, 489, 501, 570, 598, 609], "ζ = 1/2*": [50, 52, 75, 86, 93, 103, 104, 105, 106, 111, 114, 120, 122, 129, 132, 137, 141, 143, 148, 154, 154, 159, 166, 172, 174, 177, 186, 189, 190, 201, 230, 245, 255, 262, 262, 268, 272, 280, 296, 307, 310, 321, 339, 346, 353, 357, 360, 366, 373, 385, 389, 392, 408, 410, 427, 436, 449, 458, 462, 467, 479, 502, 538, 570, 604, 606], "ζ = 1": [70, 72, 89, 90, 96, 97, 100, 103, 104, 108, 115, 122, 126, 130, 130, 134, 136, 140, 143, 151, 160, 164, 170, 170, 175, 184, 184, 185, 189, 208, 221, 236, 243, 249, 252, 264, 274, 291, 296, 311, 318, 327, 331, 343, 351, 357, 364, 365, 374, 380, 386, 388, 413, 417, 419, 422, 444, 450, 459, 482, 488, 499, 552, 572, 602, 608]}, "(0, ζ, 0)": {"ζ = 0": [0, 0, 0, 77, 78, 100, 101, 108, 112, 112, 114, 114, 115, 124, 132, 140, 145, 149, 152, 159, 164, 170, 172, 177, 178, 182, 185, 203, 209, 215, 226, 234, 246, 248, 261, 270, 275, 277, 295, 303, 313, 317, 333, 339, 350, 358, 358, 362, 379, 387, 392, 392, 402, 414, 425, 432, 452, 456, 464, 481, 488, 489, 501, 573, 598, 609], "ζ = 1/2*": [40, 50, 77, 83, 84, 101, 101, 106, 110, 111, 112, 116, 119, 128, 132, 134, 134, 144, 146, 154, 160, 165, 168, 173, 177, 187, 191, 194, 204, 219, 224, 232, 241, 250, 256, 264, 273, 284, 299, 307, 310, 320, 331, 350, 351, 353, 364, 366, 376, 382, 383, 395, 405, 420, 423, 431, 448, 452, 461, 466, 486, 502, 533, 572, 600, 610], "ζ = 1": [70, 72, 89, 90, 96, 97, 100, 103, 104, 108, 115, 122, 126, 130, 130, 134, 136, 140, 143, 151, 160, 164, 170, 170, 175, 184, 184, 185, 189, 208, 221, 236, 243, 249, 252, 264, 274, 291, 296, 311, 318, 327, 331, 343, 351, 357, 364, 365, 374, 380, 386, 388, 413, 417, 419, 422, 444, 450, 459, 482, 488, 499, 552, 572, 602, 608]}, "(0, 0, ζ)": {"ζ = 0": [0, 0, 0, 77, 78, 98, 101, 108, 112, 112, 114, 114, 115, 127, 134, 139, 145, 149, 152, 159, 164, 172, 172, 176, 177, 182, 182, 200, 203, 211, 215, 226, 246, 248, 266, 275, 277, 280, 294, 304, 305, 319, 333, 339, 353, 358, 362, 363, 379, 388, 392, 400, 402, 413, 425, 433, 452, 456, 476, 479, 488, 489, 501, 553, 598, 609], "ζ = 1/4*": [31, 38, 66, 75, 84, 102, 104, 107, 107, 111, 112, 115, 117, 128, 137, 137, 144, 144, 148, 154, 163, 165, 167, 175, 178, 181, 188, 191, 198, 202, 221, 235, 243, 250, 269, 271, 273, 280, 298, 301, 308, 319, 337, 341, 353, 355, 365, 367, 376, 383, 388, 395, 408, 416, 429, 435, 449, 457, 470, 476, 479, 496, 518, 552, 600, 608], "ζ = 1/2": [58, 58, 71, 71, 101, 101, 108, 108, 116, 116, 119, 119, 121, 121, 130, 130, 136, 136, 147, 147, 162, 162, 168, 168, 180, 180, 184, 184, 198, 198, 229, 229, 250, 250, 268, 268, 275, 275, 296, 296, 317, 317, 345, 345, 350, 350, 373, 373, 376, 376, 383, 383, 416, 416, 435, 435, 450, 450, 473, 473, 485, 485, 542, 542, 605, 605]}}, "density_of_states": {"bin_width_cm-1": 40, "percent_of_modes": [0, 4, 14, 14, 12, 4, 8, 6, 7, 9, 7, 5, 3, 2, 1, 3]}, "mean_frequency_cm-1": 269, "mean_frequency_by_element_cm-1": {"Sr": 142, "Mo": 243, "O": 358}, "debye_temperature_of_the_mean_frequency_K": 517, "widest_gap_cm-1": 24, "branch_groups": [{"branches": 64, "range_cm-1": [0, 574], "kinetic_energy_percent": {"O": 53, "Sr": 37}}, {"branches": 2, "range_cm-1": [598, 610], "kinetic_energy_percent": {"O": 99}}], "zero_point_energy_meV_per_atom": 50.1, "vibrational_free_energy_meV_per_atom": {"50 K": 50, "100 K": 48, "200 K": 35, "298 K": 14, "600 K": -91, "1000 K": -287}, "vibrational_entropy_J_per_K_mol_atoms": {"50 K": 1.8, "100 K": 6.8, "200 K": 16.8, "298 K": 24.7, "600 K": 40.6, "1000 K": 53.0}, "isochoric_heat_capacity_J_per_K_mol_atoms": {"50 K": 4.2, "100 K": 10.6, "200 K": 18.1, "298 K": 21.2, "600 K": 23.9, "1000 K": 24.5}, "isochoric_specific_heat_at_298_K_J_per_g_K": 0.43, "mean_on_site_force_constant_N_per_m": {"Sr": 126, "Mo": 430, "O": 135}, "rms_displacement_along_one_axis_at_298_K_Å": {"Sr": 0.083, "Mo": 0.062, "O": 0.089}, "rms_displacement_along_one_axis_at_0_K_Å": {"Sr": 0.04, "Mo": 0.032, "O": 0.059}, "rms_displacement_by_axis_at_298_K_Å": {"Sr": {"a": 0.081, "b": 0.084, "c": 0.082}, "Mo": {"a": 0.06, "b": 0.065, "c": 0.06}, "O": {"a": 0.085, "b": 0.092, "c": 0.09}}}, "structure": {"cell": {"a": 9.763, "b": 9.765, "c": 7.01, "beta": 90.74}, "sites": [["Sr", "4e", 0, 0.1109, 0.25], ["Sr", "4e", 0, 0.745, 0.25], ["Sr", "8f", 0.1823, 0.4289, 0.3886], ["Mo", "4c", 0.25, 0.25, 0], ["O", "8f", 0.0735, 0.3547, 0.0588], ["O", "8f", 0.135, 0.0826, 0.9301], ["O", "8f", 0.2415, 0.3184, 0.7127]], "relaxed_in": "r²SCAN+U (U = 2.7 eV on Mo)", "starting_structure": "a calculated one from the Alexandria database"}, "ground_state": {"method": "r²SCAN+U", "program": "dft", "energy_above_hull_meV_per_atom": 27, "magnetic_order": "antiferromagnetic"}, "notes_on_the_results": {"notes": ["The optical frequencies at Γ are without the shift of the longitudinal modes, which takes none above the highest.", "The zone's boundary is listed only where a wave doubles the cell. The softest mode there has 75% of its kinetic energy on Sr, 14% on O and 11% on Mo. Sr moves furthest.", "The forces are those of its calculated antiferromagnetic order at 0 K.", "Its d or f orbitals are ordered, and how its modes split depends on which of their states the search found.", "The remaining notes are on the crystal's structure and ground state.", "The crystal's relaxation began in space group R-3c with 22 atoms in the primitive cell, and didn't keep that symmetry."]}, "run_times": {"this_property": ["r²SCAN+U single point, 161 runs (spin-polarised): from 55 s (44 atoms, 48 k-points) to 6.7 min (88 atoms, 24 k-points) on 16 vCPUs, summing to 7.0 h.", "PBEsol+U single point, 3 runs (44 atoms, spin-polarised): from 11 s (16 k-points) to 39 s (60 k-points) on 16 vCPUs (AMD EPYC), summing to 64 s.", "PBEsol+U search for the lowest filling of the orbitals (44 atoms, 4 k-points, spin-polarised, light settings): 5.4 min on 4 vCPUs (AMD EPYC).", "PBEsol+U relaxation (44 atoms, 16 k-points, spin-polarised, 7 steps): 31 s on 16 vCPUs (AMD EPYC).", "PBEsol+U single point with band energies, 3 runs (44 atoms, 60 k-points, spin-polarised): from 32 s (bands at 10 k-points) to 79 s (bands at 69 k-points) on 16 vCPUs (AMD EPYC), summing to 2.8 min.", "PBEsol+U DFPT permittivity and Born charges with their ground state (44 atoms, 24 k-points, 96-point k-mesh for the field's response in a reduced basis, spin-polarised): 32 min on 16 vCPUs (AMD EPYC).", "phonopy, phonon spectrum and thermal properties from given force constants (22 atoms): 5 s on 4 vCPUs (AMD EPYC).", "phonopy, phonon density of states from given force constants (22 atoms): 3 s on 4 vCPUs (AMD EPYC).", "phonopy, phonon dispersion from given force constants (22 atoms): 2 s on 4 vCPUs (AMD EPYC).", "Together these used 123 vCPU-hours."]}}